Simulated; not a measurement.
{"formula": "NbGa3", "space_group": "I4/mmm", "property": "surface energy and work function", "of": {"face": "(0 0 1)", "terminations": ["NbGa, with 2 Ga at 2.18 Å beneath it as cut", "2 Ga, with NbGa at 2.18 Å beneath it as cut"]}, "method": {"name": "r²SCAN on a slab", "program": "dft", "known_error": "In our r²SCAN tests, work functions were 0.2 eV too low on average and up to 0.7 (37 faces of 16 crystals), and five elements' mean surface energies within 21% of measurement; compounds' are untested."}, "notes": ["The surface stress is rough: in our test on one face of a metal, it went from 0.8 to 1.9 N/m with the mesh and the thickness.", "The cut breaks 27.8 Ga–Ga (2.89 Å) and 27.8 Nb–Ga (2.89 Å) bonds per nm², for the two new faces together.", "The slab's two sides differ, so its energy and stress are their means, and any pair of numbers is in the order of the terminations.", "The slab is bare and stoichiometric. A learned potential (PET-OMat) chose its cut and starting positions, from which r²SCAN relaxed it, with its middle held. A reconstruction may have been missed, and no other thickness was tried."], "values": {"mean_surface_energy_J_per_m2": 1.49, "work_function_eV": [4.35, 4.57], "mean_tensile_surface_stress_averaged_over_directions_N_per_m": 3.2, "outer_atoms_move_out_from_slab_middle_A": [{"Nb": -0.06, "Ga": 0.39}, {"Ga": 0.09}]}, "structure": {"cell": {"a": 3.791, "c": 8.721}, "sites": [["Nb", "2a", 0, 0, 0], ["Ga", "2b", 0, 0, 0.5], ["Ga", "4d", 0, 0.5, 0.25]], "relaxed_in": "r²SCAN", "starting_structure": "a measured one from the Crystallography Open Database", "slab": {"atoms": 16, "thickness_A": 17.4, "surface_cell": {"a": 3.79, "b": 3.79, "gamma": 90.0}}}, "ground_state": {"method": "r²SCAN", "program": "dft", "energy_above_hull_meV_per_atom": 0, "magnetic_order": "none"}, "run_times": {"this_property": ["The learned potential PET-OMat, first guess at the structure, which DFT may not use (4 atoms): 10 s on 4 vCPUs (AMD EPYC).", "The learned potential PET-OMat, screening and relaxations of candidate slabs, 3 runs (at most 112 atoms): from 22 s (1 face) to 2.8 min (13 faces) on 16 vCPUs, summing to 3.6 min.", "r²SCAN relaxation in a fixed cell, 4 runs (cell with vacuum): from 17 s (16 atoms, 100 k-points, 5 steps) to 48 s (32 atoms, 40 k-points, 5 steps) on 16 vCPUs (AMD EPYC), summing to 2.2 min.", "r²SCAN single point, 4 runs: from 22 s (8 atoms, 1,672 k-points) to 51 s (32 atoms, 88 k-points, cell with vacuum) on 16 vCPUs (AMD EPYC), summing to 2.3 min.", "r²SCAN single point, 4 runs: from 10 s (4 atoms, 15×15×15 k-mesh) to 51 s (4 atoms, 3,509 k-points) on 4 vCPUs (AMD EPYC), summing to 2.3 min.", "Together these used 2.3 vCPU-hours.", "These runs were for 4 cuts of its faces together."]}}